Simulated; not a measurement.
{"formula": "Ca2RhIr3", "space_group": "R-3m", "property": "altermagnetism and spin splitting", "method": {"name": "r²SCAN", "program": "dft", "known_error": "Its classing of a given order agreed with a second analysis for all 137 antiferromagnets in our tests, so it is as sure as the calculated order and structure."}, "notes": ["The values leave out spin–orbit coupling."], "caution": "The crystal's structure or ground state is in some doubt; see the notes after the results.", "structure": {"cell": {"a": 5.279, "c": 13.226}, "sites": [["Ca", "6c", 0, 0, 0.3759], ["Rh", "3a", 0, 0, 0], ["Ir", "9d", 0.5, 0, 0.5]], "relaxed_in": "r²SCAN", "starting_structure": "a calculated one from the Alexandria database"}, "values": {"is_altermagnet": false, "largest_spin_moment_within_a_sphere_μB": 0.19}, "ground_state": {"method": "r²SCAN", "program": "dft", "energy_above_hull_meV_per_atom": 8, "magnetic_order": "antiferromagnetic", "kind_of_order_is_decided_in_this_method": false}, "notes_on_the_results": {"notes": ["In the calculated order, spins are parallel out to 4.57 Å, and opposed in all of the Ir–Ir pairs at 4.66 Å and in none at 5.28 Å. The real crystal's pattern can be another.", "It isn't an altermagnet, since a translation takes one spin's atoms to the other's, which makes the two spins' bands the same at every k-point. None of the orders that were searched is one.", "The remaining notes are on the crystal's structure and ground state.", "The magnetic order is undecided, since the lowest states are too close to rank with confidence. DFT often gives a metal weak moments that the real one lacks, so this one's may not be real.", "Spin–orbit coupling takes the ground state's density of states at the Fermi level from 0.72 to 0.88 per eV per atom. So large a change may come from a sharp peak, and is then unreliable.", "The moments vanish in a run with spin–orbit coupling, so the magnetic order that is given may exist only without it."]}}